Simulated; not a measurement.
{"property": "how strain changes a hop's barrier", "host": "fcc Cu", "formula": "Cu", "defect": "Ru on a site of Cu paired with a vacancy of Cu", "symbol": "Ru_Cu–v_Cu", "method": "Plane-wave PAW DFT, in a supercell of 108 sites with 4×4×4 k-points, Methfessel–Paxton smearing of 0.2 eV and the defect's own symmetry, at 0 K and without vibrations, dispersion or spin–orbit coupling. The starts are the lowest form and the highest saddle of the lowest path for long-range travel that a search with elastic bands had found in r²SCAN, without strain and with an older build. That path keeps the vacancy within 3.6 Å of the guest. PBEsol relaxed the atoms to 0.005 eV/Å without strain, and to 0.01 at each strain of the series. The saddle, to twice those forces, came from a minimum-mode search on 2×2×2 k-points that tested its curvature and order once but not its ends, and was mostly followed by relaxations across that mode and our own Newton steps along it. r²SCAN and RPBE each moved the atoms again, without strain. Each method has its own lattice and elastic constants, and its cutoff's middle is 390 eV in PBEsol, 450 eV in r²SCAN and 390 eV in RPBE. Each relaxed cell was searched for lower electronic states of that symmetry. A strained one starts from the unstrained structure and magnetic order, so another form may come lower under strain. Dipoles come from the stress less the perfect supercell's, averaged over the defect's own symmetry.", "known_error": "This kind missed its check against measurements. The main methods missed five measured migration volumes, all small and four of them in metals, by 93% of their mean size on average, and one in its sign. PBEsol came within 15% on average of ten activation volumes of diffusion in Cu, Ag, Au and Al, but those are mostly the vacancy's formation. Five interstitials' anisotropies at rest in bcc metals came within 4% on average, though four were measured only as one range. No compound or saddle's anisotropy was checked. The k-mesh suits the barrier and the migration volume, in which its error mostly cancels, but is coarse for each state's own relaxation volume and dipole. ", "definitions": "Strain and stress are positive in tension. The conventional cell's a lies along x and its b in the plane of x and y, and tensors are listed as xx, yy, zz, yz, xz and xy. The elastic dipole is minus the formation energy's slope in the strain, with the atoms' chemical potentials fixed. The relaxation volume is that energy's slope in the pressure, where 1 Å³ is 6.24 meV/GPa. It's the crystal's change of volume at a fixed number of sites. An atom's listed neighbours are only its nearest, and may leave out bonds that are over about a tenth longer. So these volumes and the series leave out the new site that a vacancy's atom may take elsewhere, which its formation volume and enthalpy would include. The barrier is the saddle's energy over the lowest form's, which needn't lie beside it, and leaves out the defect's formation. The migration dipole is the saddle's less the mean over the lowest form's orientations, and a positive migration volume means that pressure raises the barrier. Under biaxial strain the crystal is a film on the named plane with a free face, and under uniaxial stress a bar along the named direction with free sides, both by linear elasticity. Slopes are for the printed orientation under each equivalent plane or direction. The series takes at each sign the one that lowers the energy most, as if the defect could turn, and does so for the form and the saddle separately, so it gives the easiest copy of this hop, which needn't be enough for long-range travel. The barrier's slopes hold only while a strain splits the lowest form's orientations by less than kT.", "notes": ["Another form lay within 0.15 eV of the lowest, and could fall below it under strain."], "host_crystal": {"space_group": "Fm-3m", "a_b_c_Å": {"PBEsol": [3.563, 3.563, 3.563], "r²SCAN": [3.576, 3.576, 3.576], "RPBE": [3.673, 3.673, 3.673]}, "volume_per_atom_Å3": {"PBEsol": 11.31, "r²SCAN": 11.43, "RPBE": 12.39}, "bulk_modulus_GPa": {"PBEsol": 168, "r²SCAN": 163, "RPBE": 124}, "elastic_constants_in_PBEsol_GPa": {"C11": 210, "C12": 148, "C44": 93}}, "lowest_form": {"structure_in_PBEsol": {"point_group_within_0.04_Å": "4mm", "in_words": "One Ru has 12 Cu at 2.54 to 2.55 Å, and lies on a site of Cu, which in the perfect crystal has 12 neighbours at a mean 2.52 Å. A site of Cu, which in the perfect crystal has 12 neighbours at a mean 2.52 Å, is empty, with 12 Cu at 2.49 to 2.50 Å from its middle.", "nearest_atoms_Å": ["Ru 1.78 0.00 0.00", "Cu -0.04 1.77 0.00", "Cu -0.04 0.00 1.77", "Cu -0.04 -1.77 0.00", "Cu -0.04 0.00 -1.77", "Cu -3.54 1.76 0.00", "Cu -3.54 0.00 1.76", "Cu -3.54 -1.76 0.00", "Cu -3.54 0.00 -1.76", "Cu -1.78 1.76 1.76", "Cu -1.78 -1.76 1.76", "Cu -1.78 1.76 -1.76", "Cu -1.78 -1.76 -1.76", "Cu 1.78 1.80 1.80", "Cu 1.78 -1.80 1.80", "Cu 1.78 1.80 -1.80", "Cu 1.78 -1.80 -1.80", "Cu 3.58 1.80 0.00", "Cu 3.58 0.00 1.80", "Cu 3.58 -1.80 0.00"]}, "Bader_charges_and_volumes_in_PBEsol": "Ru -0.22 e and 14.9 Å³", "elastic_dipole_eV": {"PBEsol": [-1.0, -1.2, -1.2, 0.0, 0.0, 0.0], "r²SCAN": [-0.8, -1.0, -1.0, 0.0, 0.0, 0.0], "RPBE": [-1.1, -1.2, -1.2, 0.0, 0.0, 0.0]}, "relaxation_volume_Å3": {"PBEsol": -1.1, "r²SCAN": -0.9, "RPBE": -1.5}}, "saddle": {"structure_in_PBEsol": {"point_group_within_0.04_Å": "mmm", "in_words": "One Ru lies between the sites, with 4 Cu at 2.40 Å. A site of Cu, which in the perfect crystal has 12 neighbours at a mean 2.52 Å, is empty, with 7 Cu at 2.42 to 2.47 Å and 4 Cu at 2.70 to 2.71 Å from its middle. A second has the same distances.", "nearest_atoms_Å": ["Ru 0.00 0.00 0.00", "Cu 0.94 -0.94 1.99", "Cu -0.94 0.94 1.99", "Cu 0.94 -0.94 -1.99", "Cu -0.94 0.94 -1.99", "Cu -2.58 0.85 0.00", "Cu -0.85 2.58 0.00", "Cu 2.58 -0.85 0.00", "Cu 0.85 -2.58 0.00", "Cu 2.62 2.62 0.00", "Cu -2.62 -2.62 0.00", "Cu -2.61 -0.87 1.76", "Cu 0.87 2.61 1.76", "Cu 2.61 0.87 1.76", "Cu -0.87 -2.61 1.76", "Cu -2.61 -0.87 -1.76", "Cu 0.87 2.61 -1.76", "Cu 2.61 0.87 -1.76", "Cu -0.87 -2.61 -1.76"]}, "change_in_the_cell's_moment_μB": {"PBEsol": 0.0, "r²SCAN": 1.7, "RPBE": 0.0}, "guest's_moment_μB": {"PBEsol": 0.0, "r²SCAN": 1.4, "RPBE": 0.0}, "Bader_charges_and_volumes_in_PBEsol": "Ru -0.09 e and 17.4 Å³", "elastic_dipole_eV": {"PBEsol": [-3.7, -3.7, 4.3, 0.0, 0.0, -2.7], "r²SCAN": [-2.4, -2.4, 5.4, 0.0, 0.0, -2.1], "RPBE": [-3.3, -3.3, 3.8, 0.0, 0.0, -2.2]}, "relaxation_volume_Å3": {"PBEsol": -1.0, "r²SCAN": 0.2, "RPBE": -1.2}}, "hop": {"largest_moves_between_its_ends": "Ru by (1.7, 1.7, 0.0) Å", "barrier_eV": {"PBEsol": 1.31, "r²SCAN": 1.22, "RPBE": 1.22}, "migration_dipole_eV": {"PBEsol": [-2.6, -2.6, 5.4, 0.0, 0.0, -2.7], "r²SCAN": [-1.4, -1.4, 6.3, 0.0, 0.0, -2.1], "RPBE": [-2.2, -2.2, 5.0, 0.0, 0.0, -2.2]}, "migration_volume_Å3": {"PBEsol": 0.1, "r²SCAN": 1.1, "RPBE": 0.3}, "slopes_of_the_barrier": {"meV_per_%_of_biaxial_strain": {"(1 1 1), (1 1 -1)": {"PBEsol": -32, "r²SCAN": -38, "RPBE": -27}, "(1 -1 -1), (1 -1 1)": {"PBEsol": 30, "r²SCAN": 9, "RPBE": 22}}, "meV_per_%_of_strain_under_uniaxial_stress": {"[1 0 0], [0 1 0]": {"PBEsol": 37, "r²SCAN": 35, "RPBE": 33}, "[0 0 1]": {"PBEsol": -75, "r²SCAN": -75, "RPBE": -68}}}, "classical_rates_with_an_assumed_prefactor_of_1e13_per_s": {"at_400_°C": {"log10_of_hops_per_s": {"PBEsol": 3.2, "r²SCAN": 3.8, "RPBE": 3.9}, "factor_at_1_GPa_of_pressure": {"PBEsol": 0.99, "r²SCAN": 0.89, "RPBE": 0.97}, "range_of_the_methods_in_decades": 0.7}}}, "agreement_of_the_methods": "Each of the defect's volumes and slopes has 3 methods. Of the 7 that aren't close to zero, they differ on the sign of 1 (the volume of the saddle), and their range is a median 39% of the largest size.", "series_in_PBEsol": {"hydrostatic_pressure": {"volume_change_%": [-1.5, 0.0, 1.5], "pressure_GPa": [2.62, 0.0, -2.42], "lowest_form": {"mean_distance_from_Ru_to_its_12_nearest_Cu_Å": [2.53, 2.541, 2.552], "mean_distance_from_an_empty_site_of_Cu_to_its_neighbours_Å": [2.476, 2.492, 2.508]}, "saddle": {"mean_distance_from_Ru_to_its_4_nearest_Cu_Å": [2.384, 2.395, 2.406], "mean_distance_from_an_empty_site_of_Cu_to_its_neighbours_less_any_that_has_left_its_site_Å": [2.53, 2.543, 2.556]}, "barrier_eV": [1.313, 1.311, 1.31]}, "biaxial_strain_on_(1 1 1)_unless_another_is_named": {"strain_%": [-2.0, -1.0, 0.0, 1.0, 2.0], "stress_GPa": [-7.39, -3.45, 0.0, 3.0, 5.59], "volume_change_per_unit_strain": 1.28, "lowest_form": {"mean_distance_from_Ru_to_its_12_nearest_Cu_Å": [2.523, 2.532, 2.541, 2.551, 2.56], "mean_distance_from_an_empty_site_of_Cu_to_its_neighbours_Å": [2.465, 2.478, 2.492, 2.505, 2.519]}, "saddle": {"plane": ["(1 -1 -1)", "(1 -1 -1)", null, "(1 1 1)", "(1 1 1)"], "mean_distance_from_Ru_to_its_4_nearest_Cu_Å": [2.384, 2.389, 2.395, 2.407, 2.42], "mean_distance_from_an_empty_site_of_Cu_to_its_neighbours_less_any_that_has_left_its_site_Å": [2.523, 2.533, 2.543, 2.555, 2.568]}, "barrier_eV": [1.242, 1.279, 1.311, 1.273, 1.227]}, "uniaxial_stress_along_[1 0 0]_unless_another_is_named": {"strain_%": [-1.0, 0.0, 1.0], "stress_GPa": [-0.84, 0.0, 0.92], "volume_change_per_unit_strain": 0.17, "lowest_form": {"direction": ["[0 1 0]", null, "[1 0 0]"], "mean_distance_from_Ru_to_its_12_nearest_Cu_Å": [2.54, 2.541, 2.543], "mean_distance_from_an_empty_site_of_Cu_to_its_neighbours_Å": [2.49, 2.492, 2.493]}, "saddle": {"direction": ["[1 0 0]", null, "[0 0 1]"], "mean_distance_from_Ru_to_its_4_nearest_Cu_Å": [2.396, 2.395, 2.4], "mean_distance_from_an_empty_site_of_Cu_to_its_neighbours_less_any_that_has_left_its_site_Å": [2.541, 2.543, 2.544]}, "barrier_eV": [1.272, 1.311, 1.237]}}, "run_times": ["PBEsol relaxation and search for lower states of the perfect supercell, in the DFT code (108 atoms): 77 s on 16 vCPUs (AMD EPYC).", "PBEsol relaxation and search for lower states, in the DFT code (107 atoms): 481 s on 16 vCPUs (AMD EPYC).", "PBEsol relaxations and searches for lower states under strain of the perfect supercell, in the DFT code, 6 runs (108 atoms): 120 to 403 s each on 16 vCPUs (AMD EPYC).", "PBEsol relaxations and searches for lower states under strain, in the DFT code, 2 runs (107 atoms): 964 to 987 s each on 16 vCPUs (AMD EPYC).", "PBEsol relaxations and searches for lower states under strain, in the DFT code, in which at least one calculation stopped for want of memory (107 atoms): 786 s on 16 vCPUs (AMD EPYC).", "PBEsol relaxations and searches for lower states under strain, in the DFT code (107 atoms): 1,921 s on 32 vCPUs (AMD EPYC).", "PBEsol saddle search, in the DFT code (107 atoms): 776 s on 16 vCPUs (AMD EPYC).", "PBEsol saddle search and search for lower states, in the DFT code (107 atoms): 486 s on 16 vCPUs (AMD EPYC).", "PBEsol saddle searches and searches for lower states under strain, in the DFT code, 3 runs (107 atoms): 1,290 to 3,506 s each on 16 vCPUs (AMD EPYC).", "r²SCAN relaxation and search for lower states of the perfect supercell, in the DFT code (108 atoms): 148 s on 16 vCPUs (AMD EPYC).", "r²SCAN relaxation and search for lower states, in the DFT code (107 atoms): 751 s on 16 vCPUs (AMD EPYC).", "r²SCAN saddle search and search for lower states, in the DFT code (107 atoms): 1,131 s on 16 vCPUs (AMD EPYC).", "RPBE relaxation and search for lower states of the perfect supercell, in the DFT code (108 atoms): 75 s on 16 vCPUs (AMD EPYC).", "RPBE relaxation and search for lower states, in the DFT code (107 atoms): 367 s on 16 vCPUs (AMD EPYC).", "RPBE saddle search and search for lower states, in the DFT code (107 atoms): 589 s on 16 vCPUs (AMD EPYC)."]}